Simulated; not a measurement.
{"formula": "V2O3F3", "space_group": "P1", "property": "relaxed structure and formation energy", "method": {"name": "r²SCAN+U (U = 1 eV on V)", "program": "dft", "known_error": "On oxides and halides with a U in our tests, it missed measured formation enthalpies by 0.03 eV per atom and volumes by 1% on average. Its competing phases and elements may have used one too. Put on one zero, their energies agreed within 0.13 meV per atom in nine of ten, but about one magnetic run in fifty ended in another state."}, "notes": ["The hull is built from a list of measured and predicted phases of these elements, in the same method. Most of those were relaxed by a learned potential and then loosely by DFT, which in a few left the potential's cell as it was.", "The energies of the metals with a U, and of O₂, F₂ and Cl₂, each have a shift that is fitted to measured formation enthalpies.", "In our tests on fluorides of Cr and Co, the method favoured the metal's higher valence by about 0.2 eV per metal atom, which bears on the energy above the hull.", "A label such as V1 counts that element's sites, in the structure's order.", "The formation energy is relative to V's fitted energy, O₂'s fitted energy and F₂'s fitted energy.", "Its gap is called direct or indirect in the zone of the magnetic cell, which is twice as large as the crystal's primitive cell and folds its bands.", "In our tests on six oxides and oxyhalides of Ti or V with one d electron, the gap in r²SCAN with a U was 0.1 to 0.7 eV too narrow in three, but about 0.8 too wide in the three whose measured gaps are only 0.1 to 0.2 eV.", "r²SCAN+U can choose the wrong magnetic order, or give one to a crystal that really has none.", "A U can give moments to a compound with one d electron that really has none, as it does the metal SrVO₃, and VO₂, whose ions really pair."], "caution": "Some of these results are doubtful; see the notes after them.", "values": {"formation_energy_eV_per_atom": -2.665, "energy_above_hull_meV_per_atom": 11, "band_gap_eV": 1.41, "gap_is_direct": true, "least_direct_gap_eV": 1.41, "density_g_per_cm3": 3.46, "volume_Å3_per_atom": 12.4, "magnetic_order": "antiferromagnetic", "kind_of_order_is_decided_in_this_method": true, "net_moment_μB_per_formula_unit": 0.0, "dimensions_of_bonding": 3, "is_polar": true, "nearest_neighbours_Å": {"V–O": 1.62, "V–F": 1.85}, "neighbours": {"V1": "3 O (1 at 1.62, 1 at 1.67 and 1 at 1.90 Å, the nearest two 103° apart) and 3 F (1 at 1.92 and 2 at 2.09 Å) [VO₃F₃ octahedron, uneven bonds, angles 76 to 103°]", "V2": "3 O (1 at 1.64, 1 at 1.92 and 1 at 2.11 Å) and 3 F (1 at 1.92, 1 at 1.93 and 1 at 1.95 Å) [VO₃F₃ octahedron, uneven bonds, angles 82 to 98°]", "V3": "3 O (1 at 1.62, 1 at 1.66 and 1 at 2.14 Å, the nearest two 104° apart) and 3 F (1 at 1.86, 1 at 1.87 and 1 at 2.13 Å) [VO₃F₃ octahedron, uneven bonds, angles 76 to 104°]", "V4 and V6": "3 O (1 at 1.63 to 1.66 and 2 at 1.90 to 1.98 Å) and 3 F at 1.93 to 2.03 Å [VO₃F₃ octahedron, uneven bonds, angles 83 to 98°]", "V5": "3 O (1 at 1.62, 1 at 1.66 and 1 at 2.14 Å) and 3 F (1 at 1.85, 1 at 1.91 and 1 at 2.10 Å) [VO₃F₃ octahedron, uneven bonds, angles 77 to 103°]", "O1, O2, O4, O5, O6, O7 and O9": "2 V (1 at 1.62 to 1.66 and 1 at 1.92 to 2.14 Å) (148 to 161° apart)", "O3 and O8": "2 V (1 at 1.66 to 1.67 and 1 at 1.90 Å) (159 to 171° apart)", "F1, F3, F4, F5, F8 and F9": "2 V at 1.91 to 2.09 Å (140 to 158° apart)", "F2 and F7": "2 V (1 at 1.85 to 1.87 and 1 at 2.09 to 2.13 Å) (140 to 149° apart)", "F6": "2 V at 1.86 and 2.10 Å (175° apart)"}, "shortest_distances_of_other_pairs_Å": {"V–V": 3.43}, "lowest_mixture_of_other_formulas": [{"formula": "VOF2", "space_group": "Cc", "share_of_atoms": 0.5, "formation_energy_eV_per_atom": -2.88, "structure_is_from": "our own calculations"}, {"formula": "V2O3F4", "space_group": "C2/c", "share_of_atoms": 0.281, "formation_energy_eV_per_atom": -2.61, "structure_is_from": "our own calculations"}, {"formula": "V2O5", "space_group": "P4/n", "share_of_atoms": 0.219, "formation_energy_eV_per_atom": -2.296, "structure_is_from": "our own calculations"}], "energy_above_that_mixture_meV_per_atom": 11}, "structure": {"cell": {"a": 5.115, "b": 5.159, "c": 12.969, "alpha": 90.03, "beta": 90.36, "gamma": 119.58}, "sites": [["V", "1a", 0, 0, 0], ["V", "1a", 0.0187, 0.002, 0.4947], ["V", "1a", 0.3248, 0.6355, 0.8377], ["V", "1a", 0.3983, 0.6667, 0.3248], ["V", "1a", 0.7056, 0.3033, 0.655], ["V", "1a", 0.7373, 0.3437, 0.172], ["O", "1a", 0.0195, 0.4374, 0.2545], ["O", "1a", 0.0618, 0.5898, 0.7571], ["O", "1a", 0.1563, 0.3508, 0.9184], ["O", "1a", 0.3949, 0.1112, 0.5905], ["O", "1a", 0.5962, 0.5869, 0.246], ["O", "1a", 0.7295, 0.9159, 0.4186], ["O", "1a", 0.7409, 0.7885, 0.9186], ["O", "1a", 0.8172, 0.0989, 0.0829], ["O", "1a", 0.9518, 0.2473, 0.5897], ["F", "1a", 0.1527, 0.758, 0.4256], ["F", "1a", 0.3123, 0.9247, 0.9209], ["F", "1a", 0.311, 0.3419, 0.4198], ["F", "1a", 0.4012, 0.2574, 0.0816], ["F", "1a", 0.4422, 0.0114, 0.2521], ["F", "1a", 0.4932, 0.4619, 0.7548], ["F", "1a", 0.6331, 0.03, 0.7586], ["F", "1a", 0.8069, 0.6765, 0.5922], ["F", "1a", 0.985, 0.6836, 0.0815]], "relaxed_in": "r²SCAN+U (U = 1 eV on V)", "before_relaxation": {"source": "a calculated one from the Materials Project", "space_group": "P1", "cell": {"a": 5.087, "b": 5.134, "c": 12.955, "alpha": 90.29, "beta": 90.39, "gamma": 119.67}, "sites": [["V", "1a", 0, 0, 0], ["V", "1a", 0.0207, 0.0072, 0.4975], ["V", "1a", 0.3241, 0.6372, 0.8379], ["V", "1a", 0.4003, 0.6689, 0.3267], ["V", "1a", 0.7036, 0.3041, 0.6565], ["V", "1a", 0.7374, 0.3414, 0.1721], ["O", "1a", 0.0255, 0.4362, 0.2553], ["O", "1a", 0.0553, 0.5928, 0.7567], ["O", "1a", 0.1473, 0.3496, 0.9191], ["O", "1a", 0.3906, 0.1012, 0.5893], ["O", "1a", 0.6038, 0.5896, 0.2474], ["O", "1a", 0.7247, 0.9189, 0.4197], ["O", "1a", 0.7343, 0.7796, 0.9184], ["O", "1a", 0.809, 0.0996, 0.084], ["O", "1a", 0.9575, 0.2472, 0.5906], ["F", "1a", 0.144, 0.7532, 0.4252], ["F", "1a", 0.3135, 0.9303, 0.9225], ["F", "1a", 0.3147, 0.3416, 0.4203], ["F", "1a", 0.3949, 0.2619, 0.0837], ["F", "1a", 0.4404, 0.012, 0.2532], ["F", "1a", 0.4797, 0.4471, 0.7545], ["F", "1a", 0.6336, 0.0223, 0.7593], ["F", "1a", 0.7974, 0.6733, 0.5913], ["F", "1a", 0.9858, 0.6843, 0.0835]]}}, "notes_on_the_results": {"notes": ["DFT reaches this structure both by itself and after a learned potential has taken the relaxation's first steps. No distortion of lower symmetry was looked for, except any that an order of spins or orbitals brings, so the crystal may be unstable against one.", "Through its 3 O and 3 F, each V shares corners with 6 V (V–O/F–V 140 to 175°).", "The V₂O₅ in the mixture lies 11 meV per atom below a measured form, which is in space group Pmmn (COD 2020756).", "Another structure of this formula, one built by analogy in space group P-1, is large and not calculated here, and lies about 6 meV per atom below the crystal by learned potentials' estimate. The estimate rests on a structure that a learned potential relaxed, and DFT didn't.", "Occupations of the d shells' natural orbitals, out of 1 for each spin, with U = 1 eV on V: V1, majority 0.38, 0.36, 0.33, 0.29, 0.28 and minority 0.36, 0.33, 0.29, 0.28, 0.22; V2, majority 0.95, 0.35, 0.32, 0.28, 0.21 and minority 0.30, 0.21, 0.20, 0.19, 0.09; V3, majority 0.37, 0.34, 0.31, 0.28, 0.26 and minority 0.37, 0.34, 0.30, 0.28, 0.25; V4, majority 0.92, 0.36, 0.30 × 2, 0.22 and minority 0.30, 0.22, 0.21, 0.19, 0.09. Other sites are left out.", "The electrons with a U may settle in several states, and this is the lowest that a search found in this cell."]}, "run_times": {"relaxation_and_ground_state": ["The learned potential PET-OMat, first guess at the structure, which DFT may not use (24 atoms): 13 s on 4 vCPUs (Intel Xeon).", "r²SCAN+U single point, 48 runs (spin-polarised): from 12 s (24 atoms, 40 k-points, light settings) to 1.7 min (48 atoms, 80 k-points) on 16 vCPUs, summing to 27 min.", "r²SCAN+U single point (24 atoms, 40 k-points, light settings): 31 s on 4 vCPUs (AMD EPYC).", "r²SCAN+U search for the lowest filling of the orbitals, 2 runs (24 atoms, spin-polarised, light settings): 33 s (9 k-points) and 39 s (12 k-points) on 4 vCPUs (AMD EPYC).", "r²SCAN+U search for the lowest filling of the orbitals (48 atoms, 6 k-points, spin-polarised, light settings): 21 s on 16 vCPUs (AMD EPYC).", "r²SCAN+U relaxation, 6 runs: from 37 s (24 atoms, 140 k-points, 4 steps) to 84 s (48 atoms, 20 k-points, spin-polarised, 9 steps) on 16 vCPUs, summing to 5.5 min.", "r²SCAN+U single point with band energies, 2 runs (48 atoms, 80 k-points, spin-polarised): 1.8 min (bands at 30 k-points) and 3.0 min (bands at 81 k-points) on 16 vCPUs (AMD EPYC).", "Together these used 10 vCPU-hours."]}}